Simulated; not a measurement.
{"formula": "SrPtGa2", "space_group": "Cmcm", "property": "plasma frequency and Fermi velocity", "method": {"name": "r²SCAN", "program": "The DFT code and BoltzTraP2 26.3.1", "known_error": "In our tests on 28 metals, its plasma frequencies missed the measured ones by 13% in the median and were mostly too high, most of all in the magnets Fe and FeSn, at 1.7 and 2.6 times the measured."}, "notes": ["BoltzTraP2 interpolated the bands from 505 irreducible k-points. The sums over the Fermi surface are at 300 K, without spin–orbit coupling. The plasma frequency is Drude's, unscreened. All electrons are taken to have one mean free path λ, which isn't calculated. Correlations that make electrons heavier are left out."], "values": {"plasma_frequency_eV": 4.37, "rms_fermi_velocity_1e5_m_per_s": 6.14, "resistivity_times_mean_free_path_1e-16_ohm_m2": 16.6, "lowest_plasma_frequency_eV": 3.69, "highest_plasma_frequency_eV": 4.88, "resistivity_times_mean_free_path_along_best_axis_1e-16_ohm_m2": 13.4, "resistivity_times_mean_free_path_along_worst_axis_1e-16_ohm_m2": 21.7}, "structure": {"cell": {"a": 4.201, "b": 11.272, "c": 7.323}, "sites": [["Sr", "4c", 0, 0.0549, 0.25], ["Pt", "4c", 0, 0.7809, 0.25], ["Ga", "8f", 0, 0.3313, 0.0575]], "relaxed_in": "r²SCAN", "starting_structure": "a calculated one from the Alexandria database"}, "ground_state": {"method": "r²SCAN", "program": "dft", "energy_above_hull_meV_per_atom": 25, "magnetic_order": "none"}, "notes_on_the_results": {"notes": ["The plasma frequency is 4.88 eV along a, 4.45 along c and 3.69 along b, with a root mean square of 4.37. On their own k-mesh, these sums have 0.42 states per eV and atom at the Fermi level.", "The resistivity times λ is 13.4 × 10⁻¹⁶ Ω m² along a, 16.7 along c and 21.7 along b, with a harmonic mean of 16.6.", "The remaining notes are on the crystal's structure and ground state.", "The crystal lies 25 meV per atom above another structure of this formula, one built by analogy with a form of SrNiGe₂, in space group Cmcm too but with its atoms arranged differently."]}, "run_times": {"this_property": ["r²SCAN single point with band energies (8 atoms, 300 k-points, bands at 99 k-points): 21 s on 4 vCPUs (AMD EPYC).", "r²SCAN single point with band energies, 4 runs (8 atoms, 300 k-points): from 12 s (bands at 228 k-points) to 17 s (bands at 320 k-points) on 16 vCPUs (AMD EPYC), summing to 57 s.", "BoltzTraP2, band interpolation and Boltzmann transport, 3 runs (8 atoms, 6 bands): from 8 s (99 irreducible k-points) to 12 s (505 irreducible k-points) on 4 vCPUs (AMD EPYC), summing to 29 s.", "Together these used 19 vCPU-minutes."]}}